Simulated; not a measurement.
{"formula": "LiInSn2Cl6", "space_group": "R3", "property": "Bader charges", "method": {"name": "r²SCAN+rVV10, with Bader's analysis of the density", "program": "our DFT code", "known_error": "In our tests on over 100 crystals, our DFT code's and VASP's mean charges of an element differed by 0.01 e in the median, and by about 0.3 e at most, in perchlorates, where our DFT code's match a calculation with all the electrons."}, "notes": ["A Bader charge is not an oxidation state: in a salt it's usually smaller, and in an alloy it also counts how the atoms share the space.", "Our own script averages the atoms' charges, and gives any maximum of the density on a bond between two like atoms of a non-metal or metalloid to those atoms.", "The values leave out spin–orbit coupling.", "The remaining notes are on the crystal's structure and ground state.", "The gap of a halide in r²SCAN+rVV10 is typically 25 to 35% too narrow, by our tests."], "structure": {"cell": {"a": 6.875, "c": 20.762}, "sites": [["Li", "3a", 0, 0, 0], ["In", "3a", 0, 0, 0.4693], ["Sn", "3a", 0, 0, 0.1917], ["Sn", "3a", 0, 0, 0.6602], ["Cl", "9b", 0.0076, 0.3977, 0.5913], ["Cl", "9b", 0.0437, 0.7119, 0.7346]], "relaxed_in": "r²SCAN+rVV10", "starting_structure": "a calculated one from the Alexandria database"}, "values": {"mean_charges_e": {"Li": 0.92, "In": 0.8, "Sn": 1.31, "Cl": -0.72}, "mean_basin_volumes_Å3": {"Li": 3.8, "In": 33.0, "Sn": 23.7, "Cl": 32.6}}, "ground_state": {"method": "r²SCAN+rVV10", "program": "our DFT code", "energy_above_hull_meV_per_atom": 88, "magnetic_order": "none"}, "run_times": {"this_property": ["Our DFT code, r²SCAN+rVV10 single point with Bader charges (10 atoms, 196 k-points): 28 s on 16 vCPUs (Intel Xeon)."]}}